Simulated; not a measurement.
{"formula": "La2O2Te", "space_group": "I4/mmm", "property": "the gap in a hybrid whose share of exact exchange follows the crystal's screening", "method": {"name": "a dielectric-dependent hybrid, starting from the crystal as relaxed in r²SCAN", "program": "dft", "run_in": "DD-r²SCANH with spin–orbit coupling", "in_general": "DD-r²SCANH is r²SCAN with a share 1/ε∞ of exact exchange at every range. Elements beyond Ni bring spin–orbit coupling, except beside some lanthanides. Zero-point motion, narrowing wide gaps by up to 1 eV, is omitted. Allowing for both, over 39 solids (Riemelmoser et al., 2026, Nat. Commun. 17, 8323) its mean error was 0.1 eV for gaps under 4.5 eV and 0.4 above. HSE06 rivals it only below 2 eV. The DFT code gives the permittivity and the levels, and our own scripts find the band edges among them.", "caveats": ["This hybrid has no fitted number, but its authors chose r²SCAN as its base by agreement with measured band gaps, and this crystal may have been among those compared."]}, "notes": ["The DFT code calculated the crystal as relaxed in r²SCAN, with no atom moved, in the dielectric-dependent hybrid DD-r²SCANH, which here is r²SCAN with 16.2% exact exchange at every range."], "values": {"band_gap_by_DD-r²SCANH_in_eV": 3.08, "excess_of_the_least_direct_gap_over_the_band_gap_by_DD-r²SCANH_in_eV": 0.18, "electronic_permittivity_by_r²SCAN": 6.18}, "structure": {"cell": {"a": 4.131, "c": 13.159}, "sites": [["La", "4e", 0, 0, 0.3409], ["O", "4d", 0, 0.5, 0.25], ["Te", "2a", 0, 0, 0]], "relaxed_in": "r²SCAN", "starting_structure": "a measured one from the Crystallography Open Database"}, "notes_on_the_results": {"notes": ["That share is the inverse of the electronic permittivity, which by perturbation theory in r²SCAN is 6.18, the mean of the principal values 5.56, 6.49 and 6.49.", "Band gap in DD-r²SCANH, with spin–orbit coupling: 3.08 eV, indirect, from Γ to a point near k = (0.4, 0.4, 1). The least direct gap is 3.26 eV, at the zone-boundary point k = (0, 0, 1). Without the coupling the band gap is 3.28 eV. Here k is in the reciprocal axes of the conventional cell."]}, "run_times": {"this_calculation": ["r²SCAN DFPT permittivity and Born charges with their ground state (5 atoms, 147 k-points, further k-points of its own for the field's response): 31 s on 4 vCPUs (AMD EPYC).", "r²SCAN-based global hybrid single point with band energies (5 atoms, 147 k-points, bands at 6 k-points): 2.5 min on 16 vCPUs (Intel Xeon).", "r²SCAN-based global hybrid+SOC single point with band energies (5 atoms, 147 k-points, bands at 3 k-points): 3.6 min on 16 vCPUs (Intel Xeon).", "Together these used 99 vCPU-minutes."]}}